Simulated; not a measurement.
{"formula": "BiAlSe", "space_group": "P2_1/m", "property": "lattice thermal conductivity", "of": {"temperature_K": 300}, "method": {"name": "the phonons' Boltzmann equation with three-phonon, four-phonon and isotope scattering, and wave-like tunnelling between branches, on forces from r²SCAN+rVV10", "program": "The DFT code, phono3py 4.13 and FourPhonon 1.3, with our own scripts for the force constants", "known_error": "In our test of r²SCAN+rVV10 near 300 K on 14 crystals of layers or chains, and none of molecules, it was typically a factor of 1.4 from the measured value, and mostly too high."}, "notes": ["The crystal is taken as perfectly ordered, and any mixing of its elements on one kind of site, as in a solid solution, would usually lower the conductivity, and greatly if their masses differ widely.", "The conductivity is a mean over directions, for the perfect lattice as it is at 0 K, whether or not that survives to this temperature.", "The force constants were fitted to the forces in 244 randomly displaced supercells, with Born charges found by perturbation theory with r²SCAN.", "Across weak bonds the value is the least sure: in three layered crystals, other random supercells moved it by 11 to 24%, and the ratio of the best direction to the worst by up to 37%.", "The strongest bonds set the cubic forces' share, which says little of a loosely held atom.", "The carriers' medians are weighted by the heat that each mode carries, and that of the free path needn't be the product of the other two. These medians follow whichever modes still carry the heat, so more scattering can raise them.", "The carriers' speed along a direction is only its part that way, and the figures that name no direction are of the mean.", "Branches are counted from the lowest at each wavevector.", "The phonons' mesh has 1,881 wavevectors, and a listed mode's share of the heat is that of all its equivalent wavevectors together. The modes nearest Γ also stand for the longer waves that the mesh misses, so their shares, and those of the lowest frequencies, depend on the mesh.", "Tunnelling between branches is in the conductivity, and is left out of the shares of the heat and of the medians.", "The grains' walls are taken to scatter every phonon. The values by axis within one grain include tunnelling.", "Wavevectors q are in the reciprocal axes of the conventional cell.", "The vibrations are calculated without spin–orbit coupling, which can shift them with such heavy atoms.", "The remaining notes are on the crystal's structure and ground state.", "The ground state's two gaps alone don't show whether spin–orbit coupling has inverted the bands.", "Without spin–orbit coupling, the gap in r²SCAN+rVV10 of a compound of Pb, Bi or Po can be far wider than the real one, as it is in PbTe and Bi₂Te₃.", "With spin–orbit coupling a gap in r²SCAN+rVV10 is usually too narrow, unless the bands are inverted, so it needn't be nearer the real one than the gap without."], "structure": {"cell": {"a": 6.231, "b": 3.983, "c": 7.489, "beta": 105.24}, "sites": [["Bi", "2e", 0.1863, 0.25, 0.0418], ["Al", "2e", 0.121, 0.25, 0.6678], ["Se", "2e", 0.7404, 0.25, 0.4661]], "relaxed_in": "r²SCAN+rVV10", "starting_structure": "a calculated one from the Alexandria database"}, "values": {"conductivity_W_per_m_K": 3.0, "conductivity_by_axis_W_per_m_K": {"a": 0.76, "b": 6.4, "c": 2.0}, "principal_conductivities_W_per_m_K": [0.7, 2.0, 6.4], "isotopically_pure_conductivity_W_per_m_K": 3.1, "conductivity_in_100_nm_grains_W_per_m_K": 2.1, "conductivity_by_axis_within_one_100_nm_grain_W_per_m_K": {"a": 0.49, "b": 4.6, "c": 1.3}, "frequency_below_which_heat_is_carried_in_100_nm_grains_cm-1": {"50%": 45, "90%": 156}, "percent_of_heat_by_the_lowest_three_branches_in_100_nm_grains": 52, "lattice_thermal_diffusivity_mm2_per_s": 2.4, "isochoric_heat_capacity_MJ_per_m3_K": 1.29, "heat_carriers": {"median_free_path_nm": 25, "median_speed_km_per_s": 1.5, "median_lifetime_ps": 22, "percent_of_heat_capacity_that_carries_half_the_heat": 3.2}, "heat_carriers_along_the_best_direction": {"median_speed_km_per_s": 1.4, "median_lifetime_ps": 15, "percent_of_heat_capacity_that_carries_half_the_heat": 3.3}, "heat_carriers_along_the_worst_direction": {"median_speed_km_per_s": 0.67, "median_lifetime_ps": 38, "percent_of_heat_capacity_that_carries_half_the_heat": 0.48}, "frequency_below_which_heat_is_carried_cm-1": {"50%": 30, "90%": 145}, "percent_of_heat_by_frequency_cm-1": {"0 to 50": 64, "50 to 100": 21, "100 to 150": 7, "150 to 200": 3, "200 to 250": 0, "250 to 300": 2, "over 300": 3}, "percent_of_heat_by_branch": {"1": 14, "2": 26, "3": 24, "4": 4, "5": 9, "6": 5, "7 to 18": 18}, "modes_that_carry_the_most_heat": [{"branch": 3, "at": "q = (0, 1/19, 0)", "equivalent_wavevectors": 2, "frequency_cm-1": 15, "speed_km_per_s": 3.2, "lifetime_ps": 200, "percent_of_heat": 2.9}, {"branch": 3, "at": "q = (1/11, 1/19, 0)", "equivalent_wavevectors": 4, "frequency_cm-1": 17, "speed_km_per_s": 2.7, "lifetime_ps": 120, "percent_of_heat": 2.5}, {"branch": 3, "at": "q = (0, 1/19, 1/9)", "equivalent_wavevectors": 4, "frequency_cm-1": 20, "speed_km_per_s": 2.8, "lifetime_ps": 75, "percent_of_heat": 1.6}, {"branch": 2, "at": "q = (0, 1/19, 0)", "equivalent_wavevectors": 2, "frequency_cm-1": 9, "speed_km_per_s": 1.9, "lifetime_ps": 260, "percent_of_heat": 1.4}, {"branch": 2, "at": "q = (0, 0, 1/9)", "equivalent_wavevectors": 2, "frequency_cm-1": 9, "speed_km_per_s": 1.9, "lifetime_ps": 190, "percent_of_heat": 1.1}, {"branch": 2, "at": "q = (1/11, 1/19, −1/9)", "equivalent_wavevectors": 4, "frequency_cm-1": 12, "speed_km_per_s": 1.7, "lifetime_ps": 120, "percent_of_heat": 0.9}, {"branch": 3, "at": "q = (1/11, 1/19, −1/9)", "equivalent_wavevectors": 4, "frequency_cm-1": 21, "speed_km_per_s": 2.6, "lifetime_ps": 52, "percent_of_heat": 0.9}, {"branch": 3, "at": "q = (1/11, 0, −1/9)", "equivalent_wavevectors": 2, "frequency_cm-1": 14, "speed_km_per_s": 2.4, "lifetime_ps": 96, "percent_of_heat": 0.9}], "heat_capacity_weighted_anharmonic_linewidth_percent_of_frequency": 1.2, "cubic_forces_at_classical_thermal_displacements_percent_of_harmonic": 17, "four_phonon_percent_of_heat_carrying_phonons_scattering": 9, "tunnelling_percent_of_conductivity": 1}, "ground_state": {"method": "r²SCAN+rVV10", "program": "dft", "energy_above_hull_meV_per_atom": 52, "magnetic_order": "none"}, "notes_on_the_results": {"notes": ["The direction of the lowest principal value lies 3° from the normal to b and c.", "The conductivity would be 13% higher without four-phonon scattering, and 7% lower in the relaxation-time approximation.", "Our own correction for the longest sound waves, which phono3py's mesh samples poorly, gives 7% of the conductivity.", "By the fitted force constants, the lowest optical mode at Γ is 49 cm⁻¹, moving the atoms mostly along a, with 52% of its kinetic energy on Se, 34% on Bi and 14% on Al; and the lowest mode of the waves that double the cell, at q = (1/2, 0, 1/2), is 11 cm⁻¹, moving the atoms mostly along a, with 90% of its kinetic energy on Bi. Under 40 cm⁻¹ the fit can be off by tens of cm⁻¹, and can hide a weak instability. A mode can be low because its atoms are heavy, so these shares needn't show which atom is held most loosely.", "A separate calculation of its harmonic spectrum, by frozen waves, found no imaginary mode at its own wavevectors."]}, "run_times": {"this_property": ["Drawing of randomly displaced supercells: 1 s on 4 vCPUs (AMD EPYC).", "r²SCAN+rVV10 single point, 130 runs: from 6 s (24 atoms, 12 k-points) to 15 s (24 atoms, 18 k-points) on 16 vCPUs, summing to 21 min.", "r²SCAN+rVV10 single point, 118 runs: from 11 s (24 atoms, 2×2×2 k-mesh) to 27 s (30 atoms, 6 k-points) on 4 vCPUs (AMD EPYC), summing to 33 min.", "r²SCAN DFPT permittivity and Born charges with their ground state (6 atoms, 120 k-points, 800-point k-mesh for the density and further k-points of its own for the field's response): 61 s on 16 vCPUs (AMD EPYC).", "phono3py and FourPhonon, phonon Boltzmann transport with three-phonon scattering and randomly sampled four-phonon processes, after a fit of force constants to given forces (6 atoms, 1,881 three-phonon q-points): 6.5 min on 16 vCPUs (AMD EPYC).", "Together these used 9.7 vCPU-hours."]}}